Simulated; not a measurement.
{"film": "amorphous In–Zn oxide (In:Zn = 1:1)", "defect": "one added H", "method": "Plane-wave PAW DFT in VASP 6.6.1, with the potentials In_d, Ga_d_GW, Zn, O and H, at 450 eV, in a periodic amorphous cell of about 72 metal atoms, made self-consistent at the one k-point (¼, ¼, ¼). Each run begins with a rough one in PBEsol, which in a charged cell gives a BRMIX warning, as it starts from neutral atoms. Every run is a single point at a structure that r²SCAN relaxed in our DFT code, in a cell that a learned potential had quenched. A defect's structure is a minimum from a search about one site. It needn't be the lowest there, nor its charge the stable one. The cell has one defect for about 100 O, and a uniform background cancels any charge. Its O are matched to the perfect film's by the least movement, which also names any vacant site, and a distance from the defect is from the nearest of that site and its H. The O K edge is the absorption of X-rays by one O's 1s electron, in the dipole approximation, as the mean of three polarisations. The cell is made self-consistent, without spin, with a whole 1s electron or half of one taken from that O and from the cell, in the meta-GGA r²SCAN or LAK. With that density held, the empty levels are found at four special k-points. A line's energy is its level, plus the cost in total energy of the whole hole in the same functional, plus one constant for each method, which puts crystalline ZnO's highest peak at 537.6 eV, the median of seven published spectra, which span 1.1 eV. Lines are Gaussians, 1 eV wide at half height, and there are no vibrations or excitations of a second electron. Everything is for 528 to 548 eV. The edge is where the cross-section first reaches 0.25 Mb, the mean energy is weighted by it, and a peak is a maximum that stands out by 3% of the highest. An initial-state shift is the depth of r²SCAN's 1s level with no hole, less the mean in the perfect cell. For that, the levels of the half of the atoms that lie furthest from the defect are aligned with the perfect cell's. The O is the hydroxyl's, or at a vacancy the one within 4 Å whose level the vacancy changes most, up or down. It's compared with the O at the same site of the perfect film. A film's spectrum would be the mean over all its O. The initial-state shifts aren't corrected for the charged defect's periodic images or background. In, Ga and Zn count as bonded to O within 2.65, 2.35 and 2.5 Å, and to H within 2.45, 2.2 and 2.25, and H to O within 1.3.", "film's_making": "The film is modelled by 7 cubic, periodic and stoichiometric cells of 162 atoms, with no surface and no hydrogen of their own. A learned potential cooled each from a melt, at 10 K/ps from 1,900 to 700 K, at no pressure. 5 more of this film's cells were dropped for beginning to crystallise. r²SCAN relaxed the cells to zero pressure, though a cube keeps a shear stress of about 1 GPa, and aged them: it put a vacancy (neutral, and +2) or a proton at each O, or a hydride beside each metal atom, relaxed, undid that and relaxed again, and kept any form that was over 0.04 eV lower with no O–O or metal–metal bond. A wider search can still find lower ones. A sputtered or ALD film isn't made so, and its structure may differ.", "known_errors": "At three sites in r²SCAN with a whole hole, a 3×3×3 mesh in place of the four k-points changed the cross-section by 1% on average, and moved the edge and peaks by at most 0.1 eV, though a faint peak can come or go. No larger cell was tried, and no second code has repeated a spectrum.", "lab_check": "Six measured peaks of crystalline β-Ga₂O₃, In₂O₃ and Mg(OH)₂ were compared with our nearest ones. On the scale that we had fixed beforehand, from the highest peaks of ZnO and MgO, r²SCAN's with a whole hole were 1.0 eV off on average, or 30% of the peaks' spacing, which misses our bar of 15%. That matched different peaks of MgO, so after seeing the spectra we set the scale here on ZnO alone. On it the miss is 0.5 eV (15%) with a whole hole in either functional, which is no fresh test. Half a hole does as well on the oxides, but gives no separate first peak in the hydroxide. The heights weren't checked, and we found no measured spectrum of a film like these or of a defect.", "series": "O K edges: added H atoms in amorphous In–Zn oxide (In:Zn = 1:1)", "cell": {"name": "cell 6, site 148", "atoms_with_no_defect": "In36 Zn36 O90", "side_Å": 12.78, "film's_density_g/cm³": 6.32}, "charge": "+1", "hydrogen_is": "a hydroxyl", "atoms_within_4_Å_of_the_defect_or_described_below,_by_their_numbers_in_this_cell,_xyz_in_Å": "H 162: 0.00 0.00 0.00; O 85: -0.96 -0.01 0.23; O 154: 1.74 0.50 -0.10; In 24: -1.08 1.73 1.57; In 5: 2.13 -1.52 -0.61; O 100: 0.60 0.90 2.53; O 148: 0.48 -2.75 -0.46; In 11: -2.35 0.56 -1.50; O 131: -0.85 1.76 -2.15; In 3: -2.35 -1.46 1.29; Zn 69: 0.37 -1.10 2.82; Zn 66: 2.01 1.71 -1.54; O 98: 2.00 -1.66 1.68; O 157: -1.50 -1.17 -2.54; In 7: 2.71 0.43 1.71; Zn 40: -1.26 -2.63 -1.42; O 73: 2.18 -0.78 -2.60; O 145: -2.75 2.18 0.09; O 158: -2.59 0.43 2.40; O 114: -0.90 -2.51 2.42; O 124: -3.76 -0.45 -0.12; Zn 60: -0.56 3.47 -1.52; Zn 43: 0.54 -3.54 1.49; O 96: 1.34 3.58 -0.97; O 107: -2.46 -3.12 0.00", "O": "atom 85", "is": "a hydroxyl's O", "neighbours_(and_how_many_O_each_metal_has)": "In at 2.19 Å (5 O), In at 2.27 Å (6 O), In at 2.29 Å (6 O); H at 0.987 Å", "from_the_defect_Å": 0.99, "in_the_perfect_film": "In at 2.15 Å (6 O), In at 2.15 Å (5 O), Zn at 2.19 Å (4 O), In at 2.20 Å (5 O)", "moved_from_there_Å": 0.41, "initial-state_shift_in_r²SCAN_eV": 0.83, "of_which_the_change_from_the_perfect_film_eV": 0.86, "absorption_in_the_perfect_film": {"cross-section_in_Mb_at_every_0.5_eV_from_528_eV": {"r²SCAN, whole hole": "0.00 0.00 0.00 0.00 0.03 0.10 0.24 0.46 0.61 0.71 0.74 0.70 0.70 0.66 0.64 0.61 0.64 0.71 0.76 0.80 0.86 0.88 0.79 0.68 0.62 0.57 0.56 0.51 0.40 0.32 0.29 0.26 0.25 0.26 0.27 0.28 0.29 0.29 0.30 0.31 0.30", "r²SCAN, half a hole": "0.00 0.00 0.00 0.02 0.07 0.16 0.32 0.50 0.67 0.75 0.72 0.76 0.80 0.75 0.69 0.65 0.70 0.77 0.85 0.96 1.05 1.07 0.99 0.90 0.80 0.78 0.77 0.65 0.52 0.43 0.36 0.32 0.31 0.31 0.33 0.33 0.34 0.35 0.36 0.35 0.32", "LAK, whole hole": "0.00 0.00 0.00 0.01 0.04 0.12 0.27 0.46 0.57 0.65 0.68 0.67 0.68 0.65 0.64 0.62 0.65 0.70 0.73 0.78 0.82 0.83 0.77 0.67 0.61 0.55 0.54 0.50 0.40 0.32 0.28 0.26 0.25 0.26 0.27 0.28 0.28 0.29 0.30 0.31 0.30"}, "peaks_in_eV_(and_Mb)": {"r²SCAN, whole hole": "532.9 (0.74), 538.3 (0.89)", "r²SCAN, half a hole": "532.5 (0.75), 533.9 (0.80), 538.3 (1.07), 547.1 (0.36)", "LAK, whole hole": "533.0 (0.68), 538.3 (0.83)"}, "edge_eV": {"r²SCAN, whole hole": 531.02, "r²SCAN, half a hole": 530.78, "LAK, whole hole": 530.94}, "mean_energy_eV": {"r²SCAN, whole hole": 538.08, "r²SCAN, half a hole": 538.24, "LAK, whole hole": 538.08}}, "absorption_with_the_defect": {"cross-section_in_Mb_at_every_0.5_eV_from_528_eV": {"r²SCAN, whole hole": "0.00 0.00 0.00 0.00 0.00 0.00 0.00 0.01 0.04 0.11 0.24 0.40 0.57 0.67 0.62 0.57 0.69 0.98 1.03 0.88 0.84 0.86 0.83 0.89 1.02 1.20 1.19 0.91 0.65 0.54 0.48 0.38 0.32 0.30 0.30 0.28 0.28 0.28 0.27 0.26 0.27", "r²SCAN, half a hole": "0.00 0.00 0.00 0.00 0.00 0.00 0.01 0.03 0.08 0.16 0.28 0.42 0.57 0.65 0.58 0.51 0.55 0.65 0.71 0.76 0.81 0.80 0.80 0.83 0.94 1.28 1.58 1.43 1.13 0.96 0.76 0.58 0.49 0.44 0.40 0.37 0.36 0.34 0.31 0.30 0.34", "LAK, whole hole": "0.00 0.00 0.00 0.00 0.00 0.00 0.00 0.01 0.03 0.10 0.22 0.37 0.52 0.63 0.62 0.60 0.73 1.01 1.05 0.87 0.80 0.83 0.83 0.86 0.94 1.07 1.14 0.95 0.69 0.54 0.48 0.40 0.33 0.31 0.30 0.29 0.28 0.28 0.27 0.26 0.26"}, "peaks_in_eV_(and_Mb)": {"r²SCAN, whole hole": "534.6 (0.67), 536.8 (1.05), 540.7 (1.24)", "r²SCAN, half a hole": "534.5 (0.65), 541.1 (1.59)", "LAK, whole hole": "534.7 (0.64), 536.8 (1.08), 540.9 (1.14)"}, "edge_eV": {"r²SCAN, whole hole": 533.04, "r²SCAN, half a hole": 532.9, "LAK, whole hole": 533.11}, "mean_energy_eV": {"r²SCAN, whole hole": 539.41, "r²SCAN, half a hole": 540.0, "LAK, whole hole": 539.45}}, "change_from_the_perfect_film_eV": {"edge": {"r²SCAN, whole hole": 2.02, "r²SCAN, half a hole": 2.12, "LAK, whole hole": 2.17}, "mean energy": {"r²SCAN, whole hole": 1.34, "r²SCAN, half a hole": 1.76, "LAK, whole hole": 1.37}}, "run_times": ["r²SCAN ground state, with core levels and field gradients, in VASP, 2 runs (162 to 163 atoms): 517 to 577 s each on 16 vCPUs (AMD EPYC, Intel Xeon).", "r²SCAN single point with a core hole, and its absorption at that density, in VASP, 2 runs (162 to 163 atoms): 2,187 to 2,400 s each on 16 vCPUs (AMD EPYC).", "r²SCAN single point with half a core hole, and its absorption at that density, in VASP, 2 runs (162 to 163 atoms): 1,648 to 1,939 s each on 16 vCPUs (AMD EPYC, Intel Xeon).", "LAK single point with a core hole, and its absorption at that density, in VASP, 2 runs (162 to 163 atoms): 2,513 to 2,545 s each on 16 vCPUs (AMD EPYC).", "LAK ground state, with core levels and field gradients, in VASP, 2 runs (162 to 163 atoms): 794 to 810 s each on 16 vCPUs (AMD EPYC, Intel Xeon)."]}